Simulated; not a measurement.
{"material": "amorphous Si₉₁C₉ at 2.411 g/cm³", "family": "covalent amorphous films", "design": {"base": "Si", "second": "C", "second_percent": 9, "third": null, "third_percent": 0, "fourth": null, "fourth_percent": 0, "packing": 102}, "nominal_atomic_percent": {"C": 9.0, "Si": 91.0}, "method": "One cell of this glass, which learned potentials quenched from the melt and DFT then relaxed. One cell's values scatter about the glass's. Springs hindered gas molecules from forming while it was hot, and where there is Si they also hinder any O from bonding to C or H. The density is an input. So fast a quench leaves far more dangling bonds than a real film has, and the composition may really crystallise or unmix. VASP then calculated the cells in r²SCAN+rVV10 at one k-point, without spin. A cell counts as relaxed if no force is over 0.15 eV/Å. A learned potential proposes how the ions follow a strain or a field, and directions in which it slides are pinned. That can leave one cell's modulus a fifth too high. The moduli are Voigt's averages, an upper bound. Neighbours are counted within 0.4 Å of the sum of their covalent radii but not across four-membered rings, and their means are over the atoms other than hydrogen. The mean bond length averages each kind of bond's median, and leaves out bonds to hydrogen. The formation energy is from the elements' crystals and molecules, whose runs had their own cutoff and k-meshes, with no correction. The electrons' responses are plain r²SCAN's. The spectrum is of independent electrons on a finer mesh, with the empty bands raised by HSE06's shift. The index is at 633 nm, from ε∞ in a finite field, with that spectrum's dispersion. A defect's absorption can pull a cell's index below √ε∞.", "check_against_measurements": {"summary": "Against measurements on deposited films, at their measured densities, this method's mean error, and its root-mean-square error in a change, were: Young's modulus 15% high and 31% (9 cases, and 4 with no value); index 31% high and 76% (10 cases, and 7 with no value); dielectric constant κ 4% low and 23% (13 cases, and 1 with no value). Over amorphous materials of all sorts, they were 1% high and 2% for 50 bond lengths, and 1% high and 13% for 53 coordination numbers. The index did no better than predicting no change. No formation energy or thermal conductivity was compared.", "properties": {"Young's modulus": {"bar": "missed, with an error in a change of 31%, against a bar of 22% and 143% for predicting no change", "least_change_taken_as_resolved": "37%"}, "dielectric constant κ": {"bar": "missed, with an error in a change of 23%, against a bar of 15% and 40% for predicting no change", "least_change_taken_as_resolved": "27%"}, "mean bond length": {"bar": "missed, with an error in a change of 2.7% among films, against a bar of 2% and 22% for predicting no change", "least_change_taken_as_resolved": "4%"}, "mean coordination number": {"bar": "missed, with an error in a change of 13% (15% among films), against a bar of 10% and 69% for predicting no change", "least_change_taken_as_resolved": "17%"}}, "failed": {"refractive index": "an error in a change of 76%, against a bar of 3.5% and 18% for predicting no change"}}, "atoms_in_the_cell": {"C": 9, "Si": 91}, "density_g_per_cm3": 2.411, "youngs_modulus_gpa": 130.722, "mean_coordination": 3.98, "mean_bond_length_angstrom": 2.274, "formation_energy_ev_per_atom": 0.247, "pressure_gpa": 0.357, "bulk_modulus_gpa": 85.322, "shear_modulus_gpa": 52.513, "failures": [], "structure_from_the_learned_potential": {"cubic_cell_side_angstrom": 12.242, "positions_angstrom": {"C": [[4.348, 2.934, 1.727], [3.726, 2.563, 4.734], [3.925, 7.684, 4.578], [3.142, 5.882, 1.993], [1.459, 3.487, 2.515], [2.489, 4.097, 11.837], [6.575, 2.12, 3.737], [5.369, 4.985, 3.633], [2.593, 5.023, 4.949]], "Si": [[2.523, 11.9, 8.713], [2.496, 0.181, 2.594], [10.514, 2.415, 11.938], [11.512, 7.302, 8.414], [8.445, 4.865, 2.358], [11.437, 11.222, 3.055], [2.026, 3.355, 4.286], [0.511, 11.443, 12.044], [6.233, 5.342, 2.003], [5.909, 3.348, 0.765], [2.03, 0.038, 6.378], [8.809, 11.951, 0.696], [2.997, 6.944, 9.85], [3.866, 5.241, 11.155], [9.274, 10.417, 8.543], [10.115, 8.992, 11.775], [7.575, 2.686, 2.216], [5.887, 10.636, 7.121], [9.142, 5.715, 0.296], [2.559, 2.247, 11.432], [8.633, 4.425, 8.935], [7.768, 11.926, 7.62], [11.101, 1.313, 3.375], [4.412, 7.577, 6.46], [6.899, 0.249, 4.019], [3.278, 1.822, 9.247], [1.377, 6.307, 5.545], [10.522, 4.505, 5.8], [5.636, 2.428, 9.179], [9.524, 1.643, 1.652], [3.749, 5.94, 3.771], [9.984, 10.979, 4.813], [2.11, 8.293, 4.51], [3.619, 3.963, 6.13], [4.527, 6.475, 0.886], [7.417, 0.976, 9.522], [0.792, 1.781, 2.166], [10.904, 7.838, 3.297], [7.45, 8.732, 2.224], [9.397, 8.703, 4.953], [1.507, 10.096, 5.826], [6.508, 5.757, 4.915], [11.012, 1.824, 8.376], [5.492, 11.777, 0.522], [2.0, 10.445, 1.341], [6.55, 8.388, 7.105], [7.52, 2.67, 5.311], [11.181, 4.544, 0.254], [2.724, 8.934, 7.434], [8.68, 0.59, 5.647], [0.809, 4.736, 11.098], [8.215, 9.604, 10.471], [11.577, 10.521, 6.513], [10.767, 10.812, 0.793], [10.799, 2.129, 5.868], [5.169, 11.212, 4.955], [4.529, 8.719, 10.32], [0.436, 1.483, 12.103], [9.457, 7.751, 1.366], [5.233, 8.584, 1.551], [0.156, 4.85, 2.269], [4.155, 10.301, 8.645], [0.654, 10.723, 9.849], [2.065, 3.136, 7.71], [5.073, 9.015, 3.894], [7.571, 5.753, 10.567], [11.954, 8.486, 10.388], [1.495, 6.68, 1.488], [3.52, 0.663, 4.74], [0.882, 2.042, 5.957], [10.203, 8.743, 7.15], [5.302, 5.374, 6.885], [4.077, 9.956, 0.138], [11.263, 11.705, 8.534], [11.696, 5.816, 4.285], [0.892, 8.666, 2.567], [0.186, 3.738, 8.961], [2.865, 4.087, 1.453], [1.24, 7.022, 11.368], [7.158, 8.044, 4.609], [9.287, 2.357, 9.873], [5.846, 4.107, 10.815], [6.78, 3.678, 7.518], [8.535, 4.657, 4.7], [1.545, 6.992, 7.88], [10.728, 5.132, 8.072], [7.276, 11.664, 11.225], [3.879, 1.261, 0.99], [7.208, 11.119, 2.136], [4.999, 3.105, 3.505], [6.733, 7.921, 9.65]]}}, "structure_relaxed_by_dft": {"cubic_cell_side_angstrom": 12.242, "positions_angstrom": {"C": [[4.346, 2.944, 1.719], [3.739, 2.57, 4.721], [3.944, 7.682, 4.563], [3.122, 5.92, 1.977], [1.46, 3.508, 2.506], [2.488, 4.116, 11.825], [6.582, 2.119, 3.744], [5.369, 4.99, 3.592], [2.607, 5.041, 4.941]], "Si": [[2.509, 11.899, 8.711], [2.482, 0.188, 2.59], [10.489, 2.393, 11.976], [11.501, 7.284, 8.456], [8.398, 4.824, 2.332], [11.542, 11.162, 3.097], [2.051, 3.374, 4.269], [0.536, 11.448, 12.039], [6.199, 5.353, 1.933], [5.928, 3.336, 0.763], [2.008, 0.056, 6.38], [8.84, 11.894, 0.752], [2.962, 6.959, 9.857], [3.871, 5.251, 11.132], [9.278, 10.387, 8.542], [10.098, 9.013, 11.802], [7.601, 2.648, 2.21], [5.864, 10.667, 7.109], [9.148, 5.721, 0.303], [2.543, 2.254, 11.436], [8.659, 4.391, 8.953], [7.771, 11.895, 7.628], [11.135, 1.272, 3.414], [4.401, 7.537, 6.463], [6.837, 0.234, 4.035], [3.286, 1.812, 9.255], [1.38, 6.317, 5.531], [10.524, 4.561, 5.834], [5.647, 2.414, 9.173], [9.531, 1.59, 1.7], [3.753, 5.945, 3.745], [10.04, 10.979, 4.834], [2.11, 8.304, 4.492], [3.64, 3.975, 6.115], [4.515, 6.509, 0.857], [7.432, 0.961, 9.525], [0.796, 1.795, 2.184], [10.876, 7.835, 3.312], [7.407, 8.8, 2.207], [9.383, 8.711, 4.976], [1.533, 10.109, 5.831], [6.514, 5.742, 4.875], [11.01, 1.792, 8.353], [5.486, 11.818, 0.493], [2.015, 10.456, 1.346], [6.491, 8.425, 7.124], [7.608, 2.683, 5.279], [11.171, 4.532, 0.26], [2.709, 8.926, 7.444], [8.581, 0.484, 5.604], [0.795, 4.739, 11.095], [8.219, 9.61, 10.484], [11.602, 10.472, 6.538], [10.82, 10.792, 0.828], [10.879, 2.212, 5.848], [5.112, 11.177, 4.937], [4.525, 8.721, 10.304], [0.42, 1.481, 12.121], [9.43, 7.757, 1.403], [5.201, 8.613, 1.495], [0.146, 4.864, 2.272], [4.149, 10.299, 8.626], [0.644, 10.719, 9.851], [2.106, 3.161, 7.713], [5.063, 9.011, 3.846], [7.587, 5.736, 10.57], [11.918, 8.474, 10.413], [1.465, 6.714, 1.493], [3.5, 0.667, 4.725], [0.931, 2.094, 5.944], [10.207, 8.7, 7.166], [5.34, 5.338, 6.86], [4.063, 9.996, 0.098], [11.248, 11.69, 8.536], [11.684, 5.83, 4.289], [0.859, 8.719, 2.577], [0.193, 3.707, 8.96], [2.869, 4.115, 1.444], [1.209, 7.022, 11.381], [7.137, 8.033, 4.667], [9.304, 2.322, 9.885], [5.849, 4.091, 10.818], [6.835, 3.646, 7.514], [8.56, 4.705, 4.676], [1.532, 6.964, 7.872], [10.736, 5.12, 8.111], [7.315, 11.685, 11.254], [3.871, 1.275, 0.989], [7.139, 11.153, 2.144], [5.006, 3.116, 3.494], [6.753, 7.924, 9.668]]}}, "run_times": ["melt and quenches on learned NEPs in LAMMPS, and an anneal on PET-MAD-S 1.6, 6 runs (100 atoms): 4,130 to 4,977 s each on 4 vCPUs (AMD EPYC).", "r²SCAN+rVV10 relaxation in VASP, 6 runs (100 atoms): 490 to 2,488 s each on 16 vCPUs (AMD EPYC, Intel Xeon).", "r²SCAN response to a field in VASP, with no result: 65 s on 16 vCPUs (AMD EPYC).", "r²SCAN+rVV10 elastic constants in VASP, 5 runs (100 atoms): 734 to 2,072 s each on 16 vCPUs (AMD EPYC).", "HSE06 levels in VASP, 4 runs (100 atoms): 106 to 134 s each on 16 vCPUs (AMD EPYC).", "r²SCAN optical spectrum in VASP, 4 runs (100 atoms): 383 to 642 s each on 16 vCPUs (AMD EPYC, Intel Xeon).", "r²SCAN response to a field in VASP, 3 runs (100 atoms): 1,347 to 3,121 s each on 16 vCPUs (AMD EPYC).", "r²SCAN+rVV10 force constants in VASP, with no result: 447 s on 16 vCPUs (AMD EPYC).", "r²SCAN+rVV10 elastic constants in VASP, with no result: 249 s on 16 vCPUs (Intel Xeon).", "r²SCAN+rVV10 force constants in VASP, 2 runs (100 atoms): 549 to 670 s each on 16 vCPUs (AMD EPYC, Intel Xeon)."]}